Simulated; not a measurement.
{"formula": "Cs2CaGeBr6", "space_group": "Fm-3m", "property": "relaxed structure and formation energy", "method": {"name": "r²SCAN+rVV10", "program": "dft"}, "notes": ["A learned potential took the relaxation's first steps, and DFT finished it. No distortion of lower symmetry was looked for, except any that an order of spins or orbitals brings, so the crystal may be unstable against one.", "The hull is built from a list of measured and predicted phases of these elements, in the same method. Most of those were relaxed by a learned potential and then loosely by DFT, which in a few left the potential's cell as it was.", "The formation energy is relative to bcc Cs, fcc Ca, diamond Ge and solid Br₂.", "Our list of phases has no other structure of this formula, so none was compared.", "The gap of a halide in r²SCAN+rVV10 is typically 25 to 35% too narrow, by our tests."], "values": {"formation_energy_eV_per_atom": -1.72, "energy_above_hull_meV_per_atom": 28, "cohesive_energy_eV_per_atom": 3.39, "band_gap_eV": 3.54, "gap_is_direct": true, "least_direct_gap_eV": 3.54, "density_g_per_cm3": 4.07, "volume_Å3_per_atom": 35.02, "magnetic_order": "none", "dimensions_of_bonding": 3, "is_polar": false, "nearest_neighbours_Å": {"Ge–Br": 2.76, "Ca–Br": 2.83, "Cs–Br": 3.96}, "neighbours": {"Cs": "12 Br at 3.96 Å [CsBr₁₂ cuboctahedron]", "Ca": "6 Br at 2.83 Å [CaBr₆ octahedron]", "Ge": "6 Br at 2.76 Å [GeBr₆ octahedron]", "Br": "1 Ge at 2.76 Å, 1 Ca at 2.83 Å and 4 Cs at 3.96 Å"}, "lowest_mixture_of_other_formulas": [{"formula": "CsCaBr3", "space_group": "I4/mcm", "share_of_atoms": 0.5, "formation_energy_eV_per_atom": -2.256, "structure_is_by_analogy": true}, {"formula": "CsGeBr3", "space_group": "R3m", "share_of_atoms": 0.5, "formation_energy_eV_per_atom": -1.239, "structure_is_from": "the Materials Project"}], "energy_above_that_mixture_meV_per_atom": 28}, "structure": {"cell": {"a": 11.189}, "sites": [["Cs", "8c", 0.25, 0.25, 0.25], ["Ca", "4a", 0, 0, 0], ["Ge", "4b", 0.5, 0.5, 0.5], ["Br", "24e", 0.2532, 0, 0]], "relaxed_in": "r²SCAN+rVV10", "before_relaxation": {"source": "a calculated one from the Alexandria database", "space_group": "Fm-3m", "cell": {"a": 11.411}, "sites": [["Cs", "8c", 0.25, 0.25, 0.25], ["Ca", "4a", 0, 0, 0], ["Ge", "4b", 0.5, 0.5, 0.5], ["Br", "24e", 0.2533, 0, 0]]}}, "notes_on_the_results": {"notes": ["Through its 6 Br, Ca shares corners with 6 Ge. Through its 6 Br, Ge shares corners with 6 Ca. That count leaves out Cs.", "No moments survive from a start with parallel spins.", "The band gap is direct, at L."], "on_the_method": {"known_error": "On compounds with a large volume per atom in our tests, it missed measured formation enthalpies by 0.06 eV per atom and volumes by 1.7% on average. Its competing phases and elements may have used any of our builds. Put on one zero, their energies agreed within 0.13 meV per atom in nine of ten, but about one magnetic run in fifty ended in another state."}}, "run_times": {"relaxation_and_ground_state": ["The learned potential PET-MAD, first guess at the structure, which DFT may not use (10 atoms): 9 s on 4 vCPUs (Intel Xeon).", "r²SCAN+rVV10 single point (10 atoms, 3×3×3 k-mesh, spin-polarised): 14 s on 4 vCPUs (Intel Xeon).", "r²SCAN+rVV10 relaxation (10 atoms, 3×3×3 k-mesh, 4 steps): 12 s on 4 vCPUs (Intel Xeon).", "r²SCAN+rVV10 relaxation (10 atoms, 5×5×5 k-mesh, 2 steps): 9 s on 16 vCPUs (Intel Xeon).", "r²SCAN+rVV10 single point with band energies, 2 runs (10 atoms, 3×3×3 k-mesh): 9 s (bands at 3 k-points) and 15 s (bands at 22 k-points) on 4 vCPUs (Intel Xeon).", "Together these used 6.3 vCPU-minutes."]}}